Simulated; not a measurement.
{"formula": "C8H18F6O6P2S2", "space_group": "R-3m", "property": "orbital make-up of the electronic states", "method": {"name": "r²SCAN+rVV10, with Löwdin's projections of the states", "program": "our DFT code", "known_error": "In our tests on 61 crystals, our DFT code and VASP agreed within 0.05 eV on a centre and 1 point on a share nine times in ten, but another choice of orbitals often changes a share by 10 to 60% of itself, and typically moves a centre by 0.1 eV, or by 0.3 for an early metal's d and 0.7 for a metal's p."}, "notes": ["Our DFT code projects the states on free atoms' orbitals, made orthogonal by Löwdin's method, and our own script averages over energy, so counts and shares are approximate.", "A shell's centre is the mean energy of the middle 80% of its filled states, over all its element's atoms, and its marks are the means around their 10% and 90% points. Its count includes its share of the bonds, so a formally empty shell has one too.", "What a shell has below the lowest energy that is counted, as in the 2s bands of N, O and F, is left out, so its count can be short.", "Energies are from the valence-band top, and states are counted down to −12 eV. A shell may have gaps between its marks, so its centre is a mean and needn't be a level. Weight in a distant band can pull a mark far out, and the centre too.", "The shares of the highest filled and the lowest empty state are means over any states that are degenerate with them. Those within 0.3 eV can differ, since a flatter band nearby can outweigh that state.", "The rest of the states lies in shells that aren't named, such as most elements' outer s, or in no orbital, as between the atoms.", "The remaining notes are on the crystal's structure and ground state.", "In a crystal of molecules, the gap in r²SCAN+rVV10 was typically 35 to 45% narrower than by G₀W₀ in our tests."], "values": {"filled_shells": {"C 2p": {"electrons_per_atom": 3.0, "centre_eV": -4.57, "lower_mark_eV": -8.2, "upper_mark_eV": -2.6}, "H 1s": {"electrons_per_atom": 0.6, "centre_eV": -4.5, "lower_mark_eV": -6.9, "upper_mark_eV": -2.9}, "P 3p": {"electrons_per_atom": 2.1, "centre_eV": -4.17, "lower_mark_eV": -7.5, "upper_mark_eV": -2.3}, "O 2p": {"electrons_per_atom": 4.9, "centre_eV": -2.39, "lower_mark_eV": -5.9, "upper_mark_eV": -0.3}, "S 3p": {"electrons_per_atom": 1.4, "centre_eV": -5.66, "lower_mark_eV": -9.5, "upper_mark_eV": -3.9}, "F 2p": {"electrons_per_atom": 5.1, "centre_eV": -5.61, "lower_mark_eV": -9.1, "upper_mark_eV": -3.7}}, "shares_within_0.3_eV_of_the_valence_band_top_percent": {"O 2p": 98, "C 2p": 1, "the rest": 1}, "shares_within_0.3_eV_of_the_conduction_band_bottom_percent": {"P 3p": 45, "C 2p": 12, "H 1s": 10, "the rest": 32}, "shares_of_the_highest_filled_state_percent": {"O 2p": 98, "C 2p": 1, "the rest": 1}, "shares_of_the_lowest_empty_state_percent": {"P 3p": 41, "C 2p": 13, "H 1s": 10, "S 3p": 1, "O 2p": 1, "the rest": 34}}, "structure": {"cell": {"a": 9.056, "c": 17.493}, "sites": [["C", "6c", 0, 0, 0.104], ["C", "18h", 0.1086, 0.8914, 0.5923], ["H", "18h", 0.1094, 0.8906, 0.6548], ["H", "36i", 0.0401, 0.2793, 0.5712], ["P", "6c", 0, 0, 0.437], ["O", "18h", 0.0901, 0.9099, 0.2285], ["S", "6c", 0, 0, 0.2092], ["F", "18h", 0.0798, 0.9202, 0.9233]], "relaxed_in": "r²SCAN+rVV10", "starting_structure": "a measured one from the Crystallography Open Database"}, "ground_state": {"method": "r²SCAN+rVV10", "program": "our DFT code", "energy_above_hull_meV_per_atom": 279, "magnetic_order": "none"}, "notes_on_the_results": {"notes": ["The remaining notes are on the crystal's structure and ground state.", "Its volume ends 5% smaller than in the measured structure from which it began. The calculation leaves out thermal and zero-point expansion."]}, "run_times": {"this_property": ["Our DFT code, r²SCAN+rVV10 single point with density of states (42 atoms, 4×4×4 k-mesh, 8×8×8 k-mesh for the density of states): 32 s on 16 vCPUs (AMD EPYC)."]}}